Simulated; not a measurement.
{"formula": "Li5ScO4", "space_group": "P2/m", "property": "orbital make-up of the electronic states", "method": {"name": "r²SCAN, with Löwdin's projections of the states", "program": "our DFT code", "known_error": "In our tests on 61 crystals, our DFT code and VASP agreed within 0.05 eV on a centre and 1 point on a share nine times in ten, but another choice of orbitals often changes a share by 10 to 60% of itself, and typically moves a centre by 0.1 eV, or by 0.3 for an early metal's d and 0.7 for a metal's p."}, "notes": ["Our DFT code projects the states on free atoms' orbitals, made orthogonal by Löwdin's method, and our own script averages over energy, so counts and shares are approximate.", "A shell's centre is the mean energy of the middle 80% of its filled states, over all its element's atoms, and its marks are the means around their 10% and 90% points. Its count includes its share of the bonds, so a formally empty shell has one too.", "What a shell has below the lowest energy that is counted, as in the 2s bands of N, O and F, is left out, so its count can be short.", "Energies are from the valence-band top, and states are counted down to −12 eV. A shell may have gaps between its marks, so its centre is a mean and needn't be a level. Weight in a distant band can pull a mark far out, and the centre too.", "The shares of the highest filled and the lowest empty state are means over any states that are degenerate with them. Those within 0.3 eV can differ, since a flatter band nearby can outweigh that state.", "The rest of the states lies in shells that aren't named, such as most elements' outer s, or in no orbital, as between the atoms. Most metals' empty p shells aren't projected on, so their neighbours' counts and shares take in part of that weight.", "The d shell of Sc is wide enough to take in part of the neighbours' states, so its weight in the filled states can be too high.", "The remaining notes are on the crystal's structure and ground state.", "The gap in r²SCAN is typically 20 to 30% too narrow, by our tests."], "values": {"filled_shells": {"Sc 3d": {"electrons_per_atom": 1.3, "centre_eV": -2.18, "lower_mark_eV": -3.0, "upper_mark_eV": -1.1}, "O 2p": {"electrons_per_atom": 5.3, "centre_eV": -1.5, "lower_mark_eV": -2.8, "upper_mark_eV": -0.4}}, "shares_within_0.3_eV_of_the_valence_band_top_percent": {"O 2p": 97, "Sc 3d": 1, "the rest": 2}, "shares_within_0.3_eV_of_the_conduction_band_bottom_percent": {"Sc 3d": 85, "O 2p": 9, "the rest": 6}, "shares_of_the_highest_filled_state_percent": {"O 2p": 98, "the rest": 2}, "shares_of_the_lowest_empty_state_percent": {"Sc 3d": 85, "O 2p": 7, "the rest": 8}}, "structure": {"cell": {"a": 5.155, "b": 3.162, "c": 5.363, "beta": 91.56}, "sites": [["Li", "1a", 0, 0, 0], ["Li", "2m", 0.3838, 0, 0.679], ["Li", "2n", 0.3507, 0.5, 0.1482], ["Sc", "1f", 0, 0.5, 0.5], ["O", "2m", 0.2283, 0, 0.3396], ["O", "2n", 0.2538, 0.5, 0.8138]], "relaxed_in": "r²SCAN", "starting_structure": "a calculated one from the Open Quantum Materials Database"}, "ground_state": {"method": "r²SCAN", "program": "our DFT code", "energy_above_hull_meV_per_atom": 27, "magnetic_order": "none"}, "run_times": {"this_property": ["Our DFT code, r²SCAN single point with density of states (10 atoms, 200 k-points, 2,178-point k-mesh for the density of states): 14 s on 16 vCPUs (Intel Xeon)."]}}